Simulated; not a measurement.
{"formula": "CsPt(SO4)2", "space_group": "P-1", "property": "band gap", "method": {"name": "HSE06, without phonons or spin–orbit coupling", "program": "dft", "known_error": "In our one test on a magnet of a 4d or 5d metal HSE06's gap was about 2 eV wider than the measured one, and in 44 magnetic insulators of 3d metals it missed by 0.7 eV on average."}, "notes": ["Whether the gap is direct is judged in the zone of the magnetic cell, which is twice as large as the crystal's primitive cell and folds its bands.", "Spin–orbit coupling, which is left out, may change this gap.", "The remaining notes are on the crystal's structure and ground state.", "The magnetic orders were compared without spin–orbit coupling, which is strong on Pt, and can change which is lowest.", "r²SCAN can choose the wrong magnetic order, or give one to a crystal that really has none."], "caution": "Some of these results are doubtful; see the notes after them.", "structure": {"cell": {"a": 4.226, "b": 5.225, "c": 9.146, "alpha": 78.33, "beta": 89.81, "gamma": 76.07}, "sites": [["Cs", "1a", 0, 0, 0], ["Pt", "1g", 0, 0.5, 0.5], ["S", "2i", 0.461, 0.6189, 0.7276], ["O", "2i", 0.2121, 0.7255, 0.5934], ["O", "2i", 0.2454, 0.5805, 0.3218], ["O", "2i", 0.3317, 0.4602, 0.85], ["O", "2i", 0.4439, 0.1499, 0.2423]], "relaxed_in": "r²SCAN", "starting_structure": "a calculated one from the Open Quantum Materials Database"}, "values": {"band_gap_eV": 1.73, "gap_type": "indirect", "least_direct_gap_eV": 1.82, "band_gap_with_spin_orbit_eV": null, "sizes_of_the_largest_moments_within_atomic_spheres_μB": {"Pt": 0.45}}, "ground_state": {"method": "r²SCAN", "program": "dft", "energy_above_hull_meV_per_atom": 4, "band_gap_eV": 0.53, "band_gap_with_spin_orbit_eV": 0.36, "magnetic_order": "antiferromagnetic"}, "notes_on_the_results": {"notes": ["HSE06 can hold up moments and open a false gap in a compound of a 4d or 5d metal that is really a metal, as many ruthenates and molybdates are.", "HSE06 with spin–orbit coupling isn't set up here for magnets. The change that the coupling makes in r²SCAN would leave a gap of 1.55 eV, but what it does to this partly filled shell there needn't hold in HSE06."]}, "run_times": {"this_property": ["HSE06 single point with band energies (24 atoms, 20 k-points, bands at 6 k-points, spin-polarised): 45 s on 16 vCPUs (AMD EPYC)."]}}